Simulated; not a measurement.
{"formula": "Na2Si2O5", "space_group": "P2_1/c", "property": "infrared spectrum", "method": {"name": "r²SCAN, from the harmonic vibrations at Γ and the Born charges", "program": "dft", "known_error": "In our tests of r²SCAN on 200 measured infrared and Raman lines of 41 crystals, half of the frequencies were within 1.6% and nine in ten within 7%, soft ones worst, but no intensity was compared with a measurement."}, "notes": ["By symmetry, the optical modes are 27Ag + 27Bg, seen in Raman spectra alone; and 26Au + 25Bu, seen in infrared spectra alone.", "Only a few kinds of bond are examined in naming a mode's motion, so it may also stretch others.", "The lines are at their harmonic, transverse frequencies. Stability away from Γ wasn't calculated. Intensities are areas, averaged over directions and for a mole of the formula as it's written. A relative one has the largest as 100, and is null where symmetry forbids the line. Brackets give the direction of the field that is absorbed. Only the main shares of the kinetic energy are given.", "The remaining notes are on the crystal's structure and ground state.", "The gap in r²SCAN is typically 20 to 30% too narrow, by our tests."], "structure": {"cell": {"a": 8.109, "b": 4.835, "c": 12.255, "beta": 104.01}, "sites": [["Na", "4e", 0.1204, 0.2467, 0.0565], ["Na", "4e", 0.363, 0.7246, 0.5275], ["Si", "4e", 0.0975, 0.7031, 0.2232], ["Si", "4e", 0.4728, 0.6817, 0.8183], ["O", "4e", 0.0485, 0.1252, 0.7326], ["O", "4e", 0.1103, 0.7323, 0.5986], ["O", "4e", 0.2743, 0.7457, 0.8202], ["O", "4e", 0.4055, 0.244, 0.5629], ["O", "4e", 0.4837, 0.1469, 0.2865]], "relaxed_in": "r²SCAN", "starting_structure": "a measured one from the Crystallography Open Database"}, "values": {"infrared_active_lines": 51, "strongest_line_cm-1": 965, "its_intensity_km_per_mol": 1036, "total_intensity_km_per_mol": 4969, "highest_polar_longitudinal_frequency_cm-1": 1172, "lines": [{"frequency_cm-1": 57, "symmetry": "Bg", "relative_intensity": null, "raman_active": true, "kinetic_energy": "O 50%, Si 36%"}, {"frequency_cm-1": 68, "symmetry": "Ag", "relative_intensity": null, "raman_active": true, "kinetic_energy": "O 52%, Si 37%"}, {"frequency_cm-1": 102, "symmetry": "Bu (⊥ b)", "relative_intensity": 0, "raman_active": false, "kinetic_energy": "O 44%, Na 34%, Si 22%"}, {"frequency_cm-1": 107, "symmetry": "Bg", "relative_intensity": null, "raman_active": true, "kinetic_energy": "O 53%, Si 26%, Na 21%"}, {"frequency_cm-1": 111, "symmetry": "Au (∥ b)", "relative_intensity": 0, "raman_active": false, "kinetic_energy": "O 58%, Si 24%, Na 18%"}, {"frequency_cm-1": 116, "symmetry": "Au (∥ b)", "relative_intensity": 0, "raman_active": false, "kinetic_energy": "O 58%, Na 40%"}, {"frequency_cm-1": 120, "symmetry": "Ag", "relative_intensity": null, "raman_active": true, "kinetic_energy": "O 76%, Na 16%"}, {"frequency_cm-1": 127, "symmetry": "Au (∥ b)", "relative_intensity": 0, "raman_active": false, "kinetic_energy": "O 48%, Na 43%"}, {"frequency_cm-1": 128, "symmetry": "Bg", "relative_intensity": null, "raman_active": true, "kinetic_energy": "O 45%, Si 29%, Na 26%"}, {"frequency_cm-1": 129, "symmetry": "Bu (⊥ b)", "relative_intensity": 0, "raman_active": false, "kinetic_energy": "Na 59%, O 35%"}, {"frequency_cm-1": 134, "symmetry": "Ag", "relative_intensity": null, "raman_active": true, "kinetic_energy": "O 62%, Si 31%"}, {"frequency_cm-1": 140, "symmetry": "Bu (⊥ b)", "relative_intensity": 0, "raman_active": false, "kinetic_energy": "Na 59%, O 34%"}, {"frequency_cm-1": 142, "symmetry": "Au (∥ b)", "relative_intensity": 0, "raman_active": false, "kinetic_energy": "Na 50%, O 36%"}, {"frequency_cm-1": 155, "symmetry": "Ag", "relative_intensity": null, "raman_active": true, "kinetic_energy": "Na 78%, O 18%"}, {"frequency_cm-1": 167, "symmetry": "Bg", "relative_intensity": null, "raman_active": true, "kinetic_energy": "O 43%, Na 43%"}, {"frequency_cm-1": 171, "symmetry": "Bg", "relative_intensity": null, "raman_active": true, "kinetic_energy": "Na 89%"}, {"frequency_cm-1": 174, "symmetry": "Ag", "relative_intensity": null, "raman_active": true, "kinetic_energy": "Na 70%, O 26%"}, {"frequency_cm-1": 175, "symmetry": "Au (∥ b)", "relative_intensity": 9, "raman_active": false, "kinetic_energy": "Na 66%, O 23%"}, {"frequency_cm-1": 175, "symmetry": "Bu (⊥ b)", "relative_intensity": 1, "raman_active": false, "kinetic_energy": "Na 82%"}, {"frequency_cm-1": 184, "symmetry": "Bu (⊥ b)", "relative_intensity": 3, "raman_active": false, "kinetic_energy": "Na 75%, O 20%"}, {"frequency_cm-1": 185, "symmetry": "Ag", "relative_intensity": null, "raman_active": true, "kinetic_energy": "Na 79%"}, {"frequency_cm-1": 192, "symmetry": "Au (∥ b)", "relative_intensity": 0, "raman_active": false, "kinetic_energy": "Na 85%"}, {"frequency_cm-1": 194, "symmetry": "Bg", "relative_intensity": null, "raman_active": true, "kinetic_energy": "Na 68%, O 22%"}, {"frequency_cm-1": 197, "symmetry": "Ag", "relative_intensity": null, "raman_active": true, "kinetic_energy": "Na 47%, O 40%"}, {"frequency_cm-1": 201, "symmetry": "Bg", "relative_intensity": null, "raman_active": true, "kinetic_energy": "Na 66%, O 28%"}, {"frequency_cm-1": 201, "symmetry": "Ag", "relative_intensity": null, "raman_active": true, "kinetic_energy": "Na 60%, O 29%"}, {"frequency_cm-1": 208, "symmetry": "Bu (⊥ b)", "relative_intensity": 3, "raman_active": false, "kinetic_energy": "Na 75%, O 20%"}, {"frequency_cm-1": 216, "symmetry": "Ag", "relative_intensity": null, "raman_active": true, "kinetic_energy": "Na 78%, O 21%"}, {"frequency_cm-1": 216, "symmetry": "Au (∥ b)", "relative_intensity": 1, "raman_active": false, "kinetic_energy": "Na 64%, O 31%"}, {"frequency_cm-1": 221, "symmetry": "Bg", "relative_intensity": null, "raman_active": true, "kinetic_energy": "Na 83%"}, {"frequency_cm-1": 222, "symmetry": "Au (∥ b)", "relative_intensity": 1, "raman_active": false, "kinetic_energy": "Na 55%, O 39%"}, {"frequency_cm-1": 223, "symmetry": "Bg", "relative_intensity": null, "raman_active": true, "kinetic_energy": "Na 87%"}, {"frequency_cm-1": 225, "symmetry": "Au (∥ b)", "relative_intensity": 0, "raman_active": false, "kinetic_energy": "O 54%, Na 36%"}, {"frequency_cm-1": 229, "symmetry": "Ag", "relative_intensity": null, "raman_active": true, "kinetic_energy": "Na 55%, O 39%"}, {"frequency_cm-1": 233, "symmetry": "Au (∥ b)", "relative_intensity": 2, "raman_active": false, "kinetic_energy": "Na 53%, O 38%"}, {"frequency_cm-1": 236, "symmetry": "Bg", "relative_intensity": null, "raman_active": true, "kinetic_energy": "Na 87%"}, {"frequency_cm-1": 243, "symmetry": "Bu (⊥ b)", "relative_intensity": 2, "raman_active": false, "kinetic_energy": "Na 63%, O 27%"}, {"frequency_cm-1": 246, "symmetry": "Ag", "relative_intensity": null, "raman_active": true, "kinetic_energy": "O 46%, Na 44%"}, {"frequency_cm-1": 251, "symmetry": "Bu (⊥ b)", "relative_intensity": 13, "raman_active": false, "kinetic_energy": "Na 69%, O 25%"}, {"frequency_cm-1": 270, "symmetry": "Bu (⊥ b)", "relative_intensity": 2, "raman_active": false, "kinetic_energy": "O 82%"}, {"frequency_cm-1": 270, "symmetry": "Ag", "relative_intensity": null, "raman_active": true, "kinetic_energy": "O 50%, Na 39%"}, {"frequency_cm-1": 270, "symmetry": "Au (∥ b)", "relative_intensity": 0, "raman_active": false, "kinetic_energy": "O 46%, Na 35%, Si 18%"}, {"frequency_cm-1": 279, "symmetry": "Bg", "relative_intensity": null, "raman_active": true, "kinetic_energy": "O 90%"}, {"frequency_cm-1": 283, "symmetry": "Bg", "relative_intensity": null, "raman_active": true, "kinetic_energy": "O 93%"}, {"frequency_cm-1": 284, "symmetry": "Bu (⊥ b)", "relative_intensity": 0, "raman_active": false, "kinetic_energy": "O 82%"}, {"frequency_cm-1": 288, "symmetry": "Bu (⊥ b)", "relative_intensity": 0, "raman_active": false, "kinetic_energy": "O 95%"}, {"frequency_cm-1": 303, "symmetry": "Bg", "relative_intensity": null, "raman_active": true, "kinetic_energy": "O 90%"}, {"frequency_cm-1": 324, "symmetry": "Au (∥ b)", "relative_intensity": 0, "raman_active": false, "kinetic_energy": "O 74%"}, {"frequency_cm-1": 324, "symmetry": "Ag", "relative_intensity": null, "raman_active": true, "kinetic_energy": "O 86%"}, {"frequency_cm-1": 334, "symmetry": "Au (∥ b)", "relative_intensity": 0, "raman_active": false, "kinetic_energy": "O 78%"}, {"frequency_cm-1": 336, "symmetry": "Bg", "relative_intensity": null, "raman_active": true, "kinetic_energy": "O 81%, Si 18%"}, {"frequency_cm-1": 336, "symmetry": "Bu (⊥ b)", "relative_intensity": 8, "raman_active": false, "kinetic_energy": "O 79%, Si 15%"}, {"frequency_cm-1": 341, "symmetry": "Ag", "relative_intensity": null, "raman_active": true, "kinetic_energy": "O 75%, Si 15%"}, {"frequency_cm-1": 359, "symmetry": "Bu (⊥ b)", "relative_intensity": 4, "raman_active": false, "kinetic_energy": "O 80%, Si 16%"}, {"frequency_cm-1": 377, "symmetry": "Bg", "relative_intensity": null, "raman_active": true, "kinetic_energy": "O 85%"}, {"frequency_cm-1": 383, "symmetry": "Au (∥ b)", "relative_intensity": 0, "raman_active": false, "kinetic_energy": "O 97%"}, {"frequency_cm-1": 389, "symmetry": "Ag", "relative_intensity": null, "raman_active": true, "kinetic_energy": "O 97%"}, {"frequency_cm-1": 396, "symmetry": "Ag", "relative_intensity": null, "raman_active": true, "kinetic_energy": "O 74%, Si 25%"}, {"frequency_cm-1": 397, "symmetry": "Au (∥ b)", "relative_intensity": 6, "raman_active": false, "kinetic_energy": "O 69%, Si 28%"}, {"frequency_cm-1": 400, "symmetry": "Au (∥ b)", "relative_intensity": 3, "raman_active": false, "kinetic_energy": "O 75%, Si 24%"}, {"frequency_cm-1": 402, "symmetry": "Ag", "relative_intensity": null, "raman_active": true, "kinetic_energy": "O 75%, Si 24%"}, {"frequency_cm-1": 453, "symmetry": "Au (∥ b)", "relative_intensity": 1, "raman_active": false, "kinetic_energy": "O 55%, Si 44%"}, {"frequency_cm-1": 456, "symmetry": "Bu (⊥ b)", "relative_intensity": 22, "raman_active": false, "kinetic_energy": "O 80%, Si 19%"}, {"frequency_cm-1": 462, "symmetry": "Bg", "relative_intensity": null, "raman_active": true, "kinetic_energy": "O 83%, Si 17%"}, {"frequency_cm-1": 463, "symmetry": "Ag", "relative_intensity": null, "raman_active": true, "kinetic_energy": "O 59%, Si 40%"}, {"frequency_cm-1": 485, "symmetry": "Ag", "relative_intensity": null, "raman_active": true, "kinetic_energy": "O 62%, Si 38%"}, {"frequency_cm-1": 486, "symmetry": "Bu (⊥ b)", "relative_intensity": 11, "raman_active": false, "kinetic_energy": "O 82%, Si 18%"}, {"frequency_cm-1": 486, "symmetry": "Au (∥ b)", "relative_intensity": 26, "raman_active": false, "kinetic_energy": "O 63%, Si 37%"}, {"frequency_cm-1": 486, "symmetry": "Bg", "relative_intensity": null, "raman_active": true, "kinetic_energy": "O 82%, Si 18%"}, {"frequency_cm-1": 507, "symmetry": "Bu (⊥ b)", "relative_intensity": 3, "raman_active": false, "kinetic_energy": "O 67%, Si 33%"}, {"frequency_cm-1": 512, "symmetry": "Bg", "relative_intensity": null, "raman_active": true, "kinetic_energy": "O 66%, Si 33%"}, {"frequency_cm-1": 543, "symmetry": "Ag", "relative_intensity": null, "raman_active": true, "kinetic_energy": "O 76%, Si 24%"}, {"frequency_cm-1": 545, "symmetry": "Au (∥ b)", "relative_intensity": 9, "raman_active": false, "kinetic_energy": "O 74%, Si 24%"}, {"frequency_cm-1": 546, "symmetry": "Bu (⊥ b)", "relative_intensity": 2, "raman_active": false, "kinetic_energy": "O 72%, Si 27%"}, {"frequency_cm-1": 548, "symmetry": "Bg", "relative_intensity": null, "raman_active": true, "kinetic_energy": "O 72%, Si 28%"}, {"frequency_cm-1": 604, "symmetry": "Ag", "relative_intensity": null, "raman_active": true, "kinetic_energy": "O 53%, Si 47%"}, {"frequency_cm-1": 605, "symmetry": "Au (∥ b)", "relative_intensity": 6, "raman_active": false, "kinetic_energy": "O 53%, Si 47%"}, {"frequency_cm-1": 702, "symmetry": "Bu (⊥ b)", "relative_intensity": 8, "raman_active": false, "kinetic_energy": "Si 53%, O 46%"}, {"frequency_cm-1": 705, "symmetry": "Bg", "relative_intensity": null, "raman_active": true, "kinetic_energy": "Si 54%, O 46%"}, {"frequency_cm-1": 756, "symmetry": "Ag", "relative_intensity": null, "raman_active": true, "kinetic_energy": "Si 77%, O 23%", "motion": "stretches Si–O"}, {"frequency_cm-1": 758, "symmetry": "Bu (⊥ b)", "relative_intensity": 7, "raman_active": false, "kinetic_energy": "Si 72%, O 28%", "motion": "stretches Si–O"}, {"frequency_cm-1": 759, "symmetry": "Bg", "relative_intensity": null, "raman_active": true, "kinetic_energy": "Si 71%, O 29%", "motion": "stretches Si–O"}, {"frequency_cm-1": 760, "symmetry": "Au (∥ b)", "relative_intensity": 0, "raman_active": false, "kinetic_energy": "Si 76%, O 24%", "motion": "stretches Si–O"}, {"frequency_cm-1": 768, "symmetry": "Bu (⊥ b)", "relative_intensity": 5, "raman_active": false, "kinetic_energy": "Si 71%, O 29%", "motion": "stretches Si–O"}, {"frequency_cm-1": 774, "symmetry": "Bg", "relative_intensity": null, "raman_active": true, "kinetic_energy": "Si 67%, O 33%", "motion": "stretches Si–O"}, {"frequency_cm-1": 965, "symmetry": "Bu (⊥ b)", "relative_intensity": 100, "raman_active": false, "kinetic_energy": "O 77%, Si 23%", "motion": "stretches Si–O"}, {"frequency_cm-1": 966, "symmetry": "Bg", "relative_intensity": null, "raman_active": true, "kinetic_energy": "O 77%, Si 23%", "motion": "stretches Si–O"}, {"frequency_cm-1": 970, "symmetry": "Au (∥ b)", "relative_intensity": 46, "raman_active": false, "kinetic_energy": "O 78%, Si 22%", "motion": "stretches Si–O"}, {"frequency_cm-1": 970, "symmetry": "Ag", "relative_intensity": null, "raman_active": true, "kinetic_energy": "O 78%, Si 22%", "motion": "stretches Si–O"}, {"frequency_cm-1": 975, "symmetry": "Bu (⊥ b)", "relative_intensity": 22, "raman_active": false, "kinetic_energy": "O 85%, Si 15%", "motion": "stretches Si–O"}, {"frequency_cm-1": 982, "symmetry": "Ag", "relative_intensity": null, "raman_active": true, "kinetic_energy": "O 78%, Si 22%", "motion": "stretches Si–O"}, {"frequency_cm-1": 982, "symmetry": "Au (∥ b)", "relative_intensity": 58, "raman_active": false, "kinetic_energy": "O 78%, Si 22%", "motion": "stretches Si–O"}, {"frequency_cm-1": 987, "symmetry": "Bg", "relative_intensity": null, "raman_active": true, "kinetic_energy": "O 94%", "motion": "stretches Si–O"}, {"frequency_cm-1": 1022, "symmetry": "Bg", "relative_intensity": null, "raman_active": true, "kinetic_energy": "O 65%, Si 35%", "motion": "stretches Si–O"}, {"frequency_cm-1": 1023, "symmetry": "Au (∥ b)", "relative_intensity": 0, "raman_active": false, "kinetic_energy": "O 62%, Si 38%", "motion": "stretches Si–O"}, {"frequency_cm-1": 1023, "symmetry": "Bu (⊥ b)", "relative_intensity": 8, "raman_active": false, "kinetic_energy": "O 67%, Si 33%", "motion": "stretches Si–O"}, {"frequency_cm-1": 1037, "symmetry": "Ag", "relative_intensity": null, "raman_active": true, "kinetic_energy": "O 57%, Si 43%", "motion": "stretches Si–O"}, {"frequency_cm-1": 1054, "symmetry": "Au (∥ b)", "relative_intensity": 3, "raman_active": false, "kinetic_energy": "O 73%, Si 27%", "motion": "stretches Si–O"}, {"frequency_cm-1": 1055, "symmetry": "Ag", "relative_intensity": null, "raman_active": true, "kinetic_energy": "O 77%, Si 22%", "motion": "stretches Si–O"}, {"frequency_cm-1": 1068, "symmetry": "Bu (⊥ b)", "relative_intensity": 11, "raman_active": false, "kinetic_energy": "O 76%, Si 24%", "motion": "stretches Si–O"}, {"frequency_cm-1": 1068, "symmetry": "Ag", "relative_intensity": null, "raman_active": true, "kinetic_energy": "O 57%, Si 43%", "motion": "stretches Si–O"}, {"frequency_cm-1": 1084, "symmetry": "Bg", "relative_intensity": null, "raman_active": true, "kinetic_energy": "O 72%, Si 28%", "motion": "stretches Si–O"}, {"frequency_cm-1": 1087, "symmetry": "Au (∥ b)", "relative_intensity": 0, "raman_active": false, "kinetic_energy": "O 58%, Si 42%", "motion": "stretches Si–O"}, {"frequency_cm-1": 1094, "symmetry": "Bu (⊥ b)", "relative_intensity": 67, "raman_active": false, "kinetic_energy": "O 67%, Si 33%", "motion": "stretches Si–O"}, {"frequency_cm-1": 1162, "symmetry": "Bg", "relative_intensity": null, "raman_active": true, "kinetic_energy": "O 60%, Si 40%", "motion": "stretches Si–O"}]}, "ground_state": {"method": "r²SCAN", "program": "dft", "energy_above_hull_meV_per_atom": 0, "magnetic_order": "none"}, "notes_on_the_results": {"notes": ["The Born charges, as means over directions and each element's atoms, are 1.04 for Na, 3.02 for Si and −1.62 for O. A line's dipole needn't follow from the mean Born charges, since their principal values run from −2.83 to −0.96 for O."]}, "run_times": {"this_property": ["r²SCAN DFPT Γ-point phonons, permittivity and Born charges with their ground state (36 atoms, 24 k-points, further k-points of its own for the field's response): 1.8 min on 16 vCPUs (Intel Xeon)."]}}